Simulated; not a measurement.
{"formula": "Ti4VFe3", "space_group": "P4/mmm", "property": "altermagnetism and spin splitting", "method": {"name": "r²SCAN", "program": "dft", "known_error": "Its classing of a given order agreed with a second analysis for all 137 antiferromagnets in our tests, so it is as sure as the calculated order and structure."}, "notes": ["In the calculated order, spins are opposed in all of the V–V pairs at 2.97 Å and in none at 4.21 Å. The real crystal's pattern can be another.", "The remaining notes are on the crystal's structure and ground state.", "r²SCAN puts the magnetic metals Cr, Fe and Co too low in energy beside many of their compounds, so one that has been made can seem unstable, most of all where that element is among its competing phases.", "r²SCAN can give a metal moments that are too large, or that the real one lacks, and can choose the wrong order."], "values": {"is_altermagnet": false, "largest_spin_moment_within_a_sphere_μB": 1.85}, "structure": {"cell": {"a": 2.974, "c": 12.168}, "sites": [["Ti", "2g", 0, 0, 0.1398], ["Ti", "2g", 0, 0, 0.3799], ["V", "1c", 0.5, 0.5, 0], ["Fe", "1d", 0.5, 0.5, 0.5], ["Fe", "2h", 0.5, 0.5, 0.2592]], "relaxed_in": "r²SCAN", "starting_structure": "a calculated one from the Alexandria database"}, "ground_state": {"method": "r²SCAN", "program": "dft", "energy_above_hull_meV_per_atom": 14, "magnetic_order": "antiferromagnetic"}, "notes_on_the_results": {"notes": ["It isn't an altermagnet, since a translation takes one spin's atoms to the other's, which makes the two spins' bands the same at every k-point. None of the orders that were searched is one."]}}